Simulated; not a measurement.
{"formula": "VAl10", "space_group": "Fd-3m", "property": "electric field gradients and quadrupole couplings", "method": {"name": "r²SCAN", "program": "dft", "known_error": "In our tests on 74 crystals, 83 quadrupole couplings of various elements lay typically 10% from the measured ones, and within 25% four times in five, though small ones can be far off."}, "notes": ["The gradients are for atoms at rest. Vzz is the tensor's principal value of largest size. A coupling is the size of eQVzz/h, for the isotope's tabulated quadrupole moment Q (Stone, IAEA, INDC(NDS)-0833, 2021). A site's number counts its element's sites in the structure's order."], "caution": "Some of these results are doubtful; see the notes after them.", "structure": {"origin_choice": 2, "cell": {"a": 14.336}, "sites": [["V", "16c", 0, 0, 0], ["Al", "16d", 0.5, 0.5, 0.5], ["Al", "48f", 0.2648, 0.125, 0.125], ["Al", "96g", 0.0597, 0.0597, 0.8233]], "relaxed_in": "r²SCAN", "starting_structure": "a calculated one from the Materials Project"}, "values": {"sites": {"V": {"Vzz_1e21_V_per_m2": -2.66, "asymmetry": 0.0, "isotope": "51V", "quadrupole_coupling_size_MHz": 3.35, "highest_NQR_line_MHz": 0.717}, "Al1": {"Vzz_1e21_V_per_m2": 0.61, "asymmetry": 0.0, "Vzz_axis": "along ⟨111⟩", "isotope": "27Al", "quadrupole_coupling_size_MHz": 2.18, "highest_NQR_line_MHz": 0.653}, "Al2": {"Vzz_1e21_V_per_m2": -4.0, "asymmetry": 0.14, "Vzz_axis": "along ⟨110⟩ (towards a neighbouring V)", "isotope": "27Al", "quadrupole_coupling_size_MHz": 14.2, "highest_NQR_line_MHz": 4.23}, "Al3": {"Vzz_1e21_V_per_m2": 1.61, "asymmetry": 0.54, "Vzz_axis": "along ⟨110⟩", "isotope": "27Al", "quadrupole_coupling_size_MHz": 5.72, "highest_NQR_line_MHz": 1.63}}}, "ground_state": {"method": "r²SCAN", "program": "dft", "energy_above_hull_meV_per_atom": 25, "magnetic_order": "none"}, "notes_on_the_results": {"notes": ["At Al1, a coarser mesh of k-points changes the gradient by 21%.", "By Löwdin's projections, Al1's p orbital along the axis of Vzz holds 0.61 electrons, and the two across it 0.63 each on average; Al2's p orbital along the axis of Vzz holds 0.84 electrons, and the two across it 0.66 each on average; Al3's p orbital along the axis of Vzz holds 0.67 electrons, and the two across it 0.73 each on average. These counts move charge from anions to cations, so they compare only between sites with like neighbours, and to about 0.03 electron. So small an imbalance says little about the gradient.", "At V, a coarser mesh of k-points may change the gradient by up to a quarter, or by 0.04 × 10²¹ V/m² where it is small."]}, "run_times": {"this_property": ["r²SCAN single point with electric field gradients, 2 runs (44 atoms): 10 s (5×5×5 k-mesh) and 14 s (4×4×4 k-mesh) on 16 vCPUs (Intel Xeon).", "r²SCAN single point (44 atoms, 5×5×5 k-mesh): 8 s on 16 vCPUs (AMD EPYC).", "Together these used 8.5 vCPU-minutes."]}}